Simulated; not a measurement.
{"material": "amorphous Sb₂₃Ga₁₇Se₆₀", "nominal_atomic_percent": {"Ga": 17.0, "Sb": 23.0, "Se": 60.0}, "how_its_cells_were_made": "A learned potential (a NEP) cooled 6 melts of about 100 atoms (starting temperature 1200 K) at 0.7 K/ps, under 0.3 GPa, and another, PET-MAD, annealed them. VASP, in r²SCAN+rVV10 without spin, then relaxed each glass's atoms and volume at 0 K. The melts were cooled under a load, which was chosen to bring six trial glasses near their measured densities. So fast a quench leaves more disorder than a real glass has, and the composition may really crystallise or unmix.", "cell": "Number 6 of 6. One cell's values scatter about the glass's.", "atoms_in_the_cell": {"Ga": 17, "Sb": 23, "Se": 60}, "structure": {"method": "A learned potential's quench, last relaxed in r²SCAN+rVV10 by our DFT code.", "cubic_cell_side_angstrom": 14.275, "positions_angstrom": {"Ga": [[13.96, 11.56, 8.77], [10.65, 7.04, 10.44], [8.1, 9.69, 11.02], [7.6, 0.92, 7.55], [0.17, 0.13, 6.81], [10.99, 0.29, 5.72], [9.77, 3.67, 5.79], [3.96, 0.53, 7.8], [13.23, 11.69, 12.33], [9.59, 12.73, 2.58], [1.18, 2.33, 0.69], [9.82, 2.45, 9.15], [12.37, 11.74, 1.76], [10.59, 11.29, 10.1], [11.14, 9.33, 6.96], [7.68, 1.01, 4.0], [0.32, 9.65, 1.21]], "Sb": [[5.36, 6.41, 5.09], [0.43, 8.41, 6.87], [2.27, 8.14, 4.61], [4.26, 5.24, 0.41], [7.83, 6.33, 1.62], [1.99, 13.36, 0.68], [4.4, 9.35, 0.87], [7.84, 1.15, 11.65], [13.88, 5.35, 0.15], [3.58, 5.31, 8.39], [2.54, 1.87, 4.93], [6.08, 11.96, 3.66], [8.94, 6.77, 7.33], [6.11, 1.62, 0.92], [9.9, 4.6, 12.62], [0.71, 6.91, 10.28], [12.02, 7.03, 3.45], [6.69, 10.45, 8.04], [13.39, 3.43, 3.7], [2.24, 3.69, 11.49], [2.36, 12.94, 10.85], [4.64, 10.14, 11.76], [9.06, 9.77, 0.85]], "Se": [[14.1, 13.94, 9.11], [1.29, 10.8, 7.18], [11.82, 4.65, 1.9], [0.44, 13.63, 12.76], [11.25, 12.85, 11.7], [6.89, 3.09, 13.0], [7.31, 8.77, 2.49], [7.0, 10.42, 12.93], [4.2, 12.53, 12.72], [13.26, 5.54, 5.2], [9.28, 5.84, 4.91], [3.76, 7.16, 2.17], [7.53, 2.63, 5.8], [8.49, 1.89, 1.97], [5.22, 3.7, 2.26], [5.97, 13.56, 7.23], [6.88, 8.31, 9.54], [10.58, 10.47, 2.98], [5.39, 0.24, 3.62], [4.18, 2.73, 6.8], [6.12, 5.63, 7.45], [8.99, 13.37, 4.84], [12.93, 13.33, 5.31], [2.84, 7.78, 9.06], [0.55, 0.65, 2.25], [1.45, 4.44, 1.83], [11.28, 13.8, 1.38], [0.28, 11.51, 2.69], [4.53, 8.72, 5.93], [3.81, 11.14, 2.69], [8.21, 11.83, 9.74], [10.43, 9.22, 11.46], [9.96, 7.24, 0.44], [8.87, 9.17, 6.23], [2.46, 13.74, 6.06], [7.46, 12.31, 1.47], [8.6, 5.81, 10.77], [2.09, 9.54, 13.93], [0.02, 10.26, 10.74], [4.6, 4.49, 10.59], [1.89, 6.16, 12.52], [12.13, 5.56, 11.61], [3.14, 1.36, 13.98], [12.77, 9.21, 5.21], [2.82, 5.62, 5.21], [11.57, 7.29, 8.18], [0.43, 2.52, 6.35], [7.34, 2.49, 9.43], [11.63, 11.43, 7.96], [0.93, 4.45, 9.27], [10.36, 2.1, 11.51], [13.83, 2.97, 13.29], [3.47, 0.92, 10.12], [0.12, 7.55, 2.38], [12.6, 10.16, 14.14], [10.97, 2.25, 4.29], [10.88, 4.05, 7.88], [4.5, 11.17, 9.39], [6.39, 6.44, 13.74], [9.93, 0.29, 7.99]]}}, "density": {"method": "The volume that VASP's r²SCAN+rVV10 gave after the learned potential's quench.", "known_error": "It was about 4% under the measured density in 32 chalcogenide glasses and films.", "g_per_cm3": 4.98}, "thermal_conductivity": {"method": "Calculated by the harmonic theory of Allen and Feldman, in r²SCAN+rVV10 without spin, by our plane-wave PAW DFT code. That relaxed the cell's atoms again at its volume, to 0.003 eV/Å, and found its force constants by perturbation theory, at 420 eV and Γ. They were interpolated to 4×4×4 wavevectors. The long-ranged forces of the Born charges are left out in this cell, where the filled and empty levels at that k-point, which may be a defect's, lie within 0.5 eV, and the levels there are smeared by 0.05 eV. A mode's diffusivity sums its couplings to the others by the heat flux, and we gave that sum's delta function a Gaussian's standard deviation of 0.38 meV, which is four spacings of the lower half of the modes. The modes have Bose–Einstein statistics, and the structure is frozen at every temperature. Anharmonicity, the long free paths of sound waves, any electrons' heat and a film's interfaces are left out.", "known_error": "It usually reads low, and it failed its check on changes. For about 35 chalcogenide glasses and films at room temperature, it gave a median of about 0.75 of the measured value, and 0.6 to 1.15 for eight in ten. Most bulk selenides read about 0.7, as did Ge₂Sb₂Te₅, the best-measured film, while one laboratory's films and two Te-rich glasses mostly read high. It followed the changes among bulk Ge–Ga–Se glasses, but among like tellurides it did worse than assuming none. Other temperatures are unchecked, and many such glasses soften or crystallise below 600 K.", "at_300_k_w_per_m_k": 0.17, "along_x_y_and_z_at_300_k_w_per_m_k": [0.178, 0.164, 0.167], "by_temperature_w_per_m_k": {"100 K": 0.152, "150 K": 0.162, "200 K": 0.166, "250 K": 0.169, "300 K": 0.17, "400 K": 0.171, "500 K": 0.172, "600 K": 0.172}}, "run_times": ["r²SCAN+rVV10 relaxation, perturbation theory and Allen–Feldman sums in our DFT code (100 atoms): 3,090 s on 16 vCPUs (AMD EPYC)."]}